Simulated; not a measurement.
{"material": "amorphous SiO₂/largely crystalline HfO₂ with an oxide layer of Pr, at 10.9×10¹⁴ cations/cm²", "family": "thinner and thicker dipole layers between amorphous silica and largely crystalline hafnia", "design": {"dopant": "Pr", "codopant": null, "share": 50, "cations": 12}, "added_cations_1e14_per_cm2": {"Pr": 10.88}, "method": "Learned potentials made this structure. NEP89 quenched the two films, and PET-MAD relaxed them, and then, with every mass set to 25 u, melted the middle of the stack at 5000 K, held it at 3200 K for 4.5 ps, cooled it to 1400 K in 9 ps and then to 100 K, and relaxed it. r²SCAN in our DFT code at 500 eV (PAW, Γ point, dipole correction) then relaxed it for up to 12 steps, towards 0.12 eV/Å. Atoms tagged 0 stayed where the potentials put them, and those tagged 2 moved as one body. The undoped stacks' and crystalline oxides' values were calculated beforehand in our DFT code, with the same PAW files. A threshold shift is the vacuum step of a blank, which is the same stack with a layer of HfO₂, less this stack's. The learned potential is poor for open 4f shells, so it melted La in place of Pr, and only the DFT relaxation tells the two apart. There Pr is trivalent, with its 4f electrons held in the core, so their levels are left out of the gap. The blank's layer has as many cations as this one. What HSE06 adds to the blank is taken from a blank with eight. No cell was tested for whether bonds still join the silica to the hafnia.", "check_against_measurements": "At this dose the method failed its check. With La, Al and Y, mean shifts from the blank were 0.37 V off, where predicting no shift gives 0.29, though the three came out in the measured order. From the stack with no layer, which wasn't the check's zero, they were 0.20 V off. The measured values were interpolated or scaled from other doses, and the other elements and quantities are unchecked at this one. No measured shift was compared for Pr.", "limits": "There is no silicon channel, gate metal or fixed charge, and the layer was put at the interface by hand. The potentials have no explicit long-range electrostatics. PET-MAD's energies favour large dipoles more than r²SCAN's do, so it probably exaggerates differences between layers. The slab's free faces can set its gap. The melt's height is fixed by an assumed volume for each oxide, which the added thickness mostly repeats.", "note": "This is one small glass. Its step scatters from glass to glass by 0.6 to 1.2 V, depending on the layer, so only the mean of many is a prediction. A state's shares are as our DFT code divides it among the atoms, and another division would give other shares.", "caution": "Some of these results are doubtful; see the notes after them.", "zero_of_the_shifts": "The blank only adds HfO₂ to HfO₂, which should shift nothing, yet its vacuum step lies 0.41 ± 0.05 V from that of the stack with no layer, for an unknown cause. So the zero of these shifts is unsure by about that much, and those from the blank were mostly more negative than the measured ones.", "threshold_shift_of_all_cells_V": {"mean": -0.858, "standard_error": 0.08, "cells": 127, "mean_from_the_stack_with_no_layer": -0.445}, "r2SCAN": {"vacuum_step_hafnia_less_silica_eV": -0.827, "slab_gap_eV": 3.994, "highest_filled_state_shares": {"O": 0.94, "Si": 0.0, "Hf": 0.01, "Pr": 0.05}, "lowest_empty_state_shares": {"O": 0.55, "Si": 0.05, "Hf": 0.03, "Pr": 0.37}, "threshold_shift_V": -0.526, "largest_force_left_eV_per_angstrom": 0.098, "dopants": {"Pr": {"effective_coordination_number": 5.79, "oxygen_bond_angstrom": 2.443, "share_of_its_oxygens_on_Si": 0.39, "share_of_its_oxygens_on_Hf": 0.47}}, "Si_O_Si_bridges": 42, "oxygens_on_one_Si": 12, "O_O_bonds": 0}, "structure_from_the_learned_potentials": {"cell_angstrom": [10.5, 10.5, 31.0], "elements": "O O O O Si Si O Si Si Si Si O O Si O O O O Si O O O Si O O O Si Si O Si Si Si Si O O O O Si O O O Si O Si O O O O Si O O O O O O Si Si O Si O O O O O Si O O O O Si O O Hf O O O O O O O O O O O O O O Hf O Hf O Hf O O Hf O O O O O Hf Hf O Hf O O O O O Hf O Hf Hf Hf O Hf O Hf O Hf O O O O O O Hf Hf Hf O Hf O O O Hf Hf Hf O O O O Hf Hf O O O O O Pr Pr O O Pr O Pr O O Pr O O O Pr Pr Pr O Pr O Pr O Pr Pr O O O", "tags": "111001101011111101001001001001000101011101111011100000110100111010100101112111121122211222112212121121212222222112221212121211122212112121121112111111111111111111111111111111", "positions_angstrom": [[1.541, 3.179, 10.798], [5.807, 5.704, 13.898], [2.117, 0.034, 13.625], [1.158, 9.436, 7.289], [10.282, 9.322, 8.096], [6.718, 6.522, 12.715], [1.661, 8.543, 11.824], [3.871, 9.848, 6.604], [1.53, 4.079, 12.222], [7.702, 5.45, 6.555], [4.264, 0.037, 9.39], [3.675, 7.387, 10.34], [1.474, 5.471, 11.284], [9.814, 9.421, 15.217], [6.594, 8.074, 13.234], [8.311, 2.427, 12.783], [6.388, 6.367, 6.356], [0.074, 0.189, 12.006], [8.786, 3.986, 8.948], [4.925, 8.612, 6.434], [10.288, 4.524, 9.242], [4.45, 1.598, 8.925], [5.206, 7.167, 7.117], [9.285, 1.594, 10.375], [5.641, 7.363, 8.682], [8.546, 9.056, 5.516], [3.189, 8.573, 11.32], [4.771, 2.083, 7.412], [7.656, 3.997, 5.821], [1.254, 4.559, 9.9], [1.164, 9.407, 5.678], [3.706, 4.853, 8.012], [9.131, 0.048, 5.919], [4.704, 5.057, 9.318], [3.899, 6.18, 7.076], [8.054, 3.814, 10.372], [9.299, 10.493, 7.548], [8.134, 2.439, 11.209], [4.074, 8.38, 12.665], [5.981, 6.399, 11.257], [9.624, 7.906, 7.635], [9.604, 0.055, 10.731], [7.337, 6.896, 15.868], [6.661, 0.07, 10.947], [3.421, 10.104, 10.721], [0.422, 7.996, 5.27], [2.805, 3.68, 13.175], [9.919, 7.991, 15.975], [5.037, 6.536, 9.944], [3.931, 3.467, 7.18], [6.352, 2.299, 7.28], [4.395, 0.877, 6.369], [0.125, 0.099, 5.212], [2.744, 9.601, 5.419], [8.344, 10.106, 15.146], [1.027, 9.671, 12.82], [9.46, 7.758, 5.999], [8.127, 9.886, 11.024], [7.792, 2.586, 6.626], [8.871, 6.288, 5.779], [5.774, 9.998, 9.723], [1.193, 4.614, 15.717], [8.223, 6.091, 12.884], [8.246, 1.367, 5.636], [5.381, 9.107, 13.273], [8.867, 2.793, 7.837], [10.486, 8.894, 13.792], [2.251, 5.004, 8.711], [7.91, 5.144, 8.161], [6.627, 5.557, 15.343], [3.472, 9.816, 8.192], [10.388, 9.607, 9.674], [1.773, 2.488, 20.439], [0.593, 0.432, 20.439], [1.44, 9.439, 25.785], [5.751, 9.23, 21.539], [3.254, 7.713, 20.12], [3.743, 7.304, 16.318], [3.1, 5.982, 22.172], [6.682, 5.941, 25.788], [3.139, 0.822, 20.023], [5.506, 2.386, 15.147], [1.754, 7.688, 23.968], [9.497, 9.444, 25.735], [9.494, 5.948, 25.743], [8.288, 2.434, 22.11], [3.119, 2.401, 22.061], [5.534, 0.691, 25.357], [4.284, 4.198, 23.775], [8.126, 5.944, 24.266], [7.188, 2.266, 17.961], [4.523, 7.661, 21.706], [4.284, 0.691, 23.77], [7.01, 4.193, 23.972], [1.167, 4.47, 17.795], [7.009, 0.692, 23.972], [2.962, 4.274, 20.22], [4.24, 5.951, 25.733], [8.269, 9.576, 18.072], [0.266, 5.918, 21.977], [5.538, 4.192, 25.36], [4.526, 0.664, 21.559], [7.008, 7.693, 23.975], [4.549, 4.187, 21.472], [1.757, 0.691, 23.968], [9.536, 0.692, 23.782], [9.496, 2.442, 25.737], [6.683, 9.443, 25.788], [1.755, 4.195, 23.962], [2.872, 9.44, 24.252], [4.241, 9.444, 25.725], [9.568, 0.834, 21.717], [2.049, 9.511, 20.112], [0.292, 0.69, 25.363], [9.536, 4.195, 23.783], [5.534, 7.692, 25.36], [5.841, 0.636, 19.93], [0.292, 4.191, 25.364], [8.294, 5.884, 22.161], [0.29, 7.69, 25.366], [3.125, 9.507, 22.048], [1.438, 5.937, 25.786], [8.662, 9.456, 22.082], [1.439, 2.444, 25.779], [3.214, 4.395, 17.341], [5.632, 2.433, 21.808], [6.961, 2.349, 20.233], [2.875, 5.942, 24.255], [8.124, 9.443, 24.264], [4.242, 2.443, 25.724], [9.552, 4.242, 21.594], [6.683, 2.442, 25.784], [8.418, 7.717, 20.012], [0.299, 2.553, 21.795], [8.126, 2.442, 24.262], [9.43, 7.518, 21.718], [2.873, 2.444, 24.25], [0.5, 4.41, 20.0], [8.371, 3.868, 19.984], [9.537, 7.689, 23.782], [1.719, 6.272, 18.573], [1.732, 6.031, 20.643], [7.129, 9.354, 19.872], [4.284, 7.691, 23.772], [5.52, 3.706, 19.582], [1.478, 9.364, 18.225], [5.941, 8.234, 18.727], [2.903, 1.701, 15.631], [4.33, 6.327, 18.394], [4.07, 1.596, 13.651], [0.307, 0.029, 15.891], [8.404, 0.768, 20.086], [7.829, 4.459, 17.859], [9.571, 2.565, 16.361], [4.637, 2.208, 17.486], [9.85, 5.471, 17.444], [7.839, 4.467, 15.256], [6.468, 9.05, 16.565], [4.997, 9.796, 14.652], [1.248, 2.482, 18.415], [5.622, 5.035, 16.506], [2.801, 9.645, 16.187], [3.431, 5.261, 15.223], [9.748, 0.987, 18.039], [6.725, 1.674, 10.847], [0.837, 2.309, 14.873], [5.384, 6.01, 21.028], [7.714, 2.032, 14.933], [5.818, 10.386, 12.342], [10.082, 7.706, 18.244], [9.716, 5.867, 14.631], [0.639, 8.005, 20.595], [0.259, 4.028, 13.204], [4.583, 10.459, 17.219]]}, "structure_after_r2SCAN": {"cell_angstrom": [10.5, 10.5, 31.0], "elements": "O O O O Si Si O Si Si Si Si O O Si O O O O Si O O O Si O O O Si Si O Si Si Si Si O O O O Si O O O Si O Si O O O O Si O O O O O O Si Si O Si O O O O O Si O O O O Si O O Hf O O O O O O O O O O O O O O Hf O Hf O Hf O O Hf O O O O O Hf Hf O Hf O O O O O Hf O Hf Hf Hf O Hf O Hf O Hf O O O O O O Hf Hf Hf O Hf O O O Hf Hf Hf O O O O Hf Hf O O O O O Pr Pr O O Pr O Pr O O Pr O O O Pr Pr Pr O Pr O Pr O Pr Pr O O O", "tags": "111001101011111101001001001001000101011101111011100000110100111010100101112111121122211222112212121121212222222112221212121211122212112121121112111111111111111111111111111111", "positions_angstrom": [[1.557, 2.999, 10.603], [5.79, 5.44, 13.798], [2.125, -0.259, 13.575], [1.158, 9.436, 7.289], [10.282, 9.322, 8.096], [6.754, 6.296, 12.674], [1.673, 8.416, 11.654], [3.871, 9.848, 6.604], [1.539, 3.746, 12.111], [7.702, 5.45, 6.555], [4.286, 0.029, 9.374], [3.683, 7.3, 10.262], [1.509, 5.236, 11.328], [9.788, 9.053, 15.053], [6.623, 7.848, 13.214], [8.211, 2.269, 12.787], [6.388, 6.367, 6.356], [0.092, 0.094, 12.024], [8.786, 3.986, 8.948], [4.925, 8.612, 6.434], [10.287, 4.525, 9.23], [4.45, 1.598, 8.925], [5.206, 7.167, 7.117], [9.332, 1.572, 10.409], [5.641, 7.363, 8.682], [8.546, 9.056, 5.516], [3.22, 8.496, 11.231], [4.771, 2.083, 7.412], [7.656, 3.997, 5.821], [1.263, 4.465, 9.868], [1.164, 9.407, 5.678], [3.706, 4.853, 8.012], [9.131, 0.048, 5.919], [4.74, 5.006, 9.277], [3.899, 6.18, 7.076], [8.063, 3.761, 10.371], [9.299, 10.493, 7.548], [8.129, 2.378, 11.21], [4.113, 8.268, 12.56], [6.009, 6.288, 11.21], [9.624, 7.906, 7.635], [9.639, 0.028, 10.725], [7.372, 6.541, 15.748], [6.705, -0.004, 10.857], [3.472, 10.061, 10.713], [0.422, 7.996, 5.27], [2.825, 3.307, 13.041], [9.928, 7.601, 15.762], [5.066, 6.474, 9.915], [3.931, 3.467, 7.18], [6.352, 2.299, 7.28], [4.395, 0.877, 6.369], [0.125, 0.099, 5.212], [2.744, 9.601, 5.419], [8.319, 9.761, 15.024], [1.013, 9.451, 12.723], [9.46, 7.758, 5.999], [8.169, 9.821, 10.934], [7.792, 2.586, 6.626], [8.871, 6.288, 5.779], [5.797, 9.962, 9.632], [1.203, 4.265, 15.525], [8.232, 5.809, 12.842], [8.246, 1.367, 5.636], [5.452, 8.923, 13.169], [8.867, 2.793, 7.837], [10.454, 8.617, 13.604], [2.251, 5.004, 8.711], [7.91, 5.144, 8.161], [6.605, 5.235, 15.234], [3.472, 9.816, 8.192], [10.44, 9.612, 9.659], [1.78, 2.072, 20.254], [0.616, 0.02, 20.246], [1.449, 9.01, 25.566], [5.755, 8.812, 21.311], [3.248, 7.3, 19.909], [3.65, 6.941, 16.095], [3.118, 5.562, 21.958], [6.691, 5.512, 25.569], [3.161, 0.413, 19.804], [5.449, 2.196, 15.062], [1.763, 7.26, 23.75], [9.506, 9.015, 25.517], [9.503, 5.519, 25.524], [8.284, 1.999, 21.896], [3.128, 1.98, 21.85], [5.544, 0.262, 25.138], [4.294, 3.769, 23.556], [8.136, 5.515, 24.047], [7.196, 1.845, 17.651], [4.524, 7.257, 21.49], [4.293, 0.262, 23.551], [7.019, 3.764, 23.754], [1.145, 4.048, 17.593], [7.018, 0.263, 23.753], [3.022, 3.863, 19.996], [4.249, 5.522, 25.514], [8.287, 9.151, 17.871], [0.275, 5.502, 21.774], [5.548, 3.764, 25.141], [4.54, 0.245, 21.332], [7.018, 7.264, 23.756], [4.575, 3.795, 21.253], [1.767, 0.262, 23.749], [9.546, 0.263, 23.563], [9.505, 2.013, 25.518], [6.692, 9.014, 25.569], [1.764, 3.766, 23.744], [2.881, 9.011, 24.033], [4.25, 9.014, 25.506], [9.569, 0.406, 21.494], [2.054, 9.102, 19.894], [0.301, 0.262, 25.144], [9.545, 3.766, 23.564], [5.543, 7.263, 25.142], [5.871, 0.223, 19.72], [0.302, 3.762, 25.145], [8.305, 5.444, 21.932], [0.299, 7.26, 25.148], [3.132, 9.089, 21.828], [1.448, 5.508, 25.568], [8.655, 9.026, 21.854], [1.448, 2.015, 25.56], [3.195, 3.954, 17.176], [5.637, 2.026, 21.573], [6.985, 1.918, 20.028], [2.884, 5.513, 24.036], [8.134, 9.014, 24.045], [4.251, 2.014, 25.505], [9.581, 3.806, 21.385], [6.692, 2.013, 25.565], [8.445, 7.265, 19.779], [0.304, 2.118, 21.609], [8.136, 2.013, 24.044], [9.436, 7.089, 21.499], [2.883, 2.015, 24.031], [0.564, 3.973, 19.843], [8.475, 3.357, 19.743], [9.546, 7.26, 23.563], [1.686, 5.849, 18.375], [1.74, 5.62, 20.449], [7.154, 8.904, 19.637], [4.293, 7.262, 23.553], [5.626, 3.345, 19.345], [1.455, 8.952, 18.016], [5.96, 7.774, 18.527], [2.91, 1.327, 15.548], [4.242, 5.942, 18.184], [4.086, 1.279, 13.567], [0.286, -0.349, 15.747], [8.432, 0.36, 19.851], [7.711, 4.104, 17.738], [9.62, 2.236, 16.175], [4.608, 1.805, 17.33], [9.797, 5.078, 17.27], [7.763, 4.089, 15.198], [6.473, 8.66, 16.388], [5.058, 9.604, 14.55], [1.232, 2.063, 18.235], [5.585, 4.776, 16.412], [2.795, 9.275, 16.017], [3.464, 4.826, 15.073], [9.773, 0.61, 17.831], [6.75, 1.595, 10.759], [0.855, 1.914, 14.702], [5.402, 5.612, 20.831], [7.666, 1.682, 14.929], [5.896, 10.218, 12.26], [10.112, 7.302, 18.05], [9.68, 5.4, 14.666], [0.648, 7.598, 20.4], [0.255, 3.589, 13.053], [4.592, 10.024, 17.102]]}, "notes_on_the_results": {"known_limit": "Where our DFT code holds a lanthanide's 4f shell in the core, it uses pslibrary's PAW files with an added f projector. That projector was set by agreement with VASP, so a repeat in VASP isn't wholly independent. "}, "run_times": ["melt and quench of 2 cells with the learned potential PET-MAD, 64 runs (174 atoms): 2,315 to 6,805 s each on 4 vCPUs (AMD EPYC, Intel Xeon).", "r²SCAN relaxation in our DFT code, 128 runs (174 atoms): 188 to 1,014 s each on 16 vCPUs (AMD EPYC, Intel Xeon).", "HSE06 single point in our DFT code, 4 runs (174 atoms): 614 to 946 s each on 16 vCPUs (AMD EPYC, Intel Xeon)."]}